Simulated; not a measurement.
{"formula": "BiTiNbO6", "space_group": "P1", "property": "surface energy and band edges", "of": {"face": "(1 1 1)", "terminations": ["BiO2, with O at 1.23 Å beneath it as cut", "Bi, with 2 O at 0.17 Å beneath it as cut"]}, "method": {"name": "r²SCAN on a slab", "program": "dft"}, "notes": ["The slab's two sides differ, so its energy and stress are their means, and any pair of numbers is in the order of the terminations.", "The slab is bare and stoichiometric. A learned potential (PET-OMat) chose its cut.", "The values leave out spin–orbit coupling.", "The remaining notes are on the crystal's structure and ground state.", "With spin–orbit coupling a gap in r²SCAN is usually too narrow, so it needn't be nearer the real one than the gap without."], "caution": "Some of these results are doubtful; see the notes after them.", "values": {"mean_surface_energy_J_per_m2": null, "ionisation_energy_eV": null, "electron_affinity_eV": null}, "structure": {"cell": {"a": 5.286, "b": 6.944, "c": 7.569, "alpha": 67.96, "beta": 69.97, "gamma": 81.75}, "sites": [["Bi", "1a", 0, 0, 0], ["Bi", "1a", 0.4645, 0.9902, 0.5027], ["Ti", "1a", 0.0103, 0.3565, 0.2367], ["Ti", "1a", 0.5243, 0.3655, 0.7208], ["Nb", "1a", 0.4336, 0.5996, 0.2819], ["Nb", "1a", 0.9295, 0.5887, 0.7968], ["O", "1a", 0.0111, 0.849, 0.7804], ["O", "1a", 0.1565, 0.6586, 0.1667], ["O", "1a", 0.1975, 0.3765, 0.9472], ["O", "1a", 0.2458, 0.5778, 0.5661], ["O", "1a", 0.2853, 0.2934, 0.3489], ["O", "1a", 0.4188, 0.1124, 0.739], ["O", "1a", 0.5664, 0.8641, 0.188], ["O", "1a", 0.6477, 0.6586, 0.6898], ["O", "1a", 0.7082, 0.4281, 0.4384], ["O", "1a", 0.7355, 0.5167, 0.0835], ["O", "1a", 0.7966, 0.2865, 0.8293], ["O", "1a", 0.8782, 0.0978, 0.3176]], "relaxed_in": "r²SCAN", "starting_structure": "a calculated one from the Materials Project", "slab": {"atoms": 90, "thickness_A": 22.2, "surface_cell": {"a": 7.6, "b": 8.1, "gamma": 117.8}}}, "ground_state": {"method": "r²SCAN", "program": "dft", "energy_above_hull_meV_per_atom": 10, "magnetic_order": "none"}, "notes_on_the_results": {"notes": ["As cut, the slab has an electric field inside, from a polar cut or from charge that passes between its sides, and it wasn't relaxed. Another termination of this face needn't have one. Such a field tilts a slab's levels, and makes its energy depend on its thickness. So its figures are unreliable, and none is given as a value.", "The cut breaks 11.0 Bi–O (2.18 to 2.47 Å), 3.7 Nb–O (2.19 to 2.21 Å) and 3.7 Ti–O (2.13 to 2.15 Å) bonds per nm², for the two new faces together.", "The remaining notes are on the crystal's structure and ground state.", "Without spin–orbit coupling, a wide gap in r²SCAN of an oxide of Bi is typically within about 10% of the measured edge of absorption."], "on_the_method": {"known_error": "None applies, since it gives no value."}}, "run_times": {"this_property": ["The learned potential PET-OMat, first guess at the structure, which DFT may not use (18 atoms): 18 s on 4 vCPUs (AMD EPYC).", "The learned potential PET-OMat, screening and relaxations of candidate slabs, 5 runs (at most 128 atoms): from 2.6 min (1 face) to 12 min (16 faces) on 16 vCPUs (AMD EPYC), summing to 26 min.", "r²SCAN single point, 17 runs: from 10 s (36 atoms, 24 k-points) to 7.7 min (108 atoms, 48 k-points, cell with vacuum) on 16 vCPUs (AMD EPYC), summing to 26 min.", "r²SCAN single point, 3 runs (18 atoms): from 27 s (54 k-points) to 28 s (60 k-points) on 4 vCPUs (AMD EPYC), summing to 82 s.", "r²SCAN relaxation in a fixed cell, 2 runs (6 k-points, cell with vacuum): 54 s (72 atoms, 7 steps) and 2.3 min (108 atoms, 11 steps) on 16 vCPUs (AMD EPYC).", "r²SCAN single point with band energies (108 atoms, 6 k-points, bands at 17 k-points, cell with vacuum): 2.3 min on 16 vCPUs (AMD EPYC).", "r²SCAN single point with band energies, 2 runs (18 atoms, bands at 1 k-point): 22 s (36 k-points) and 25 s (45 k-points) on 4 vCPUs (AMD EPYC).", "HSE06 single point with band energies (18 atoms, 45 k-points, bands at 7 k-points): 37 s on 16 vCPUs (AMD EPYC).", "HSE06 single point (72 atoms, 4 k-points, cell with vacuum): 2.3 min on 16 vCPUs (AMD EPYC).", "Together these used 16 vCPU-hours.", "These runs were for 8 cuts of its faces together."]}}